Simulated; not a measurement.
{"formula": "Ag3Au12Sb", "space_group": "P4/mmm", "property": "Mössbauer parameters", "of": {"nucleus": "121Sb"}, "method": {"name": "r²SCAN", "program": "dft", "known_error": "In our tests its isomer shifts missed 16 measured ones by 0.5 mm/s on average, and its quadrupole couplings missed 83 measured ones of various elements, three of them Sb's, by 10% in the median."}, "notes": ["The parameters are for atoms at rest. Velocities are for the γ ray of 37.13 keV. The coupling is eQVzz, for the ground level's tabulated quadrupole moment Q of −543 mb (Stone, IAEA, INDC(NDS)-0833, 2021).", "The isomer shift is against InSb, from the density at the nucleus by a straight line that is fitted to the measured shifts of 16 sites. In our tests that line put InSb itself at +0.47 mm/s, and not at zero. How well it ranks similar crystals hasn't been tested.", "Spin–orbit coupling is left out, which can move the gradients at and beside Au and Sb. In our tests it moved some heavy elements' by next to nothing, and Bi's in Bi₂Se₃ by over half."], "structure": {"cell": {"a": 4.148, "c": 16.694}, "sites": [["Ag", "1a", 0, 0, 0], ["Ag", "2g", 0, 0, 0.2434], ["Au", "1c", 0.5, 0.5, 0], ["Au", "1d", 0.5, 0.5, 0.5], ["Au", "2h", 0.5, 0.5, 0.2428], ["Au", "4i", 0, 0.5, 0.1213], ["Au", "4i", 0, 0.5, 0.3655], ["Sb", "1b", 0, 0, 0.5]], "relaxed_in": "r²SCAN", "starting_structure": "a calculated one from the Alexandria database"}, "values": {"sites": {"Sb": {"isomer_shift_mm_per_s": -3.39, "quadrupole_coupling_mm_per_s": -3.6, "Vzz_1e21_V_per_m2": 8.2, "asymmetry": 0, "Vzz_axis": "along c"}}}, "ground_state": {"method": "r²SCAN", "program": "dft", "energy_above_hull_meV_per_atom": 40, "magnetic_order": "none"}, "notes_on_the_results": {"notes": ["By Löwdin's projections, Sb's valence shell holds 1.89 s and 3.52 p electrons, of which the p orbital along the axis of Vzz holds 1.14 electrons, and the two across it 1.19 each on average. These counts move charge from anions to cations, so they compare only between sites with like neighbours, and to about 0.03 electron. In our tests an imbalance of under 0.2 electron followed the gradient poorly. In a few test crystals an s electron was worth about −19 mm/s of shift, and a p electron +1."]}, "run_times": {"this_property": ["r²SCAN single point with electric field gradients (16 atoms, 676 k-points): 20 s on 16 vCPUs (Intel Xeon).", "r²SCAN single point with electric field gradients (16 atoms, 288 k-points): 41 s on 4 vCPUs (Intel Xeon).", "r²SCAN single point (16 atoms, 768 k-points): 48 s on 16 vCPUs (Intel Xeon).", "Together these used 21 vCPU-minutes."]}}